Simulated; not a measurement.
{"formula": "Rb4CaNp3O12", "space_group": "Im-3m", "property": "Mössbauer parameters", "of": {"nucleus": "237Np"}, "method": {"name": "r²SCAN", "program": "dft", "known_error": "In our tests its isomer shifts missed 6 measured ones by 6 mm/s on average, of a range of 92."}, "notes": ["The parameters are for atoms at rest. They are calculated with harder PAW data than usual. Velocities are for the γ ray of 59.54 keV. They are calculated without the U, on the structure and in the magnetic order that r²SCAN+U gave. The coupling is eQVzz, for the ground level's tabulated quadrupole moment Q of +3886 mb (Stone, IAEA, INDC(NDS)-0833, 2021).", "The isomer shift is against NpAl₂, from the density at the nucleus by a straight line that is fitted to the measured shifts of 6 sites. So few sites, of which only one is in a metal, make the known error itself unsure. The one of Np(VI) was missed by 16 mm/s when it was left out of the fit. We haven't compared this nucleus's calculated couplings with measured ones.", "Spin–orbit coupling is left out, which can move the gradients at and beside Np. In our tests it moved some heavy elements' by next to nothing, and Bi's in Bi₂Se₃ by over half.", "The gradients are those of the magnetic state, whose order, uneven filling of the orbitals or slight distortion can give a site a gradient or an asymmetry that the structure's symmetry forbids.", "The line was fitted to shifts from −57 to +35 mm/s, so one outside that range may be further off.", "The remaining notes are on the crystal's structure and ground state.", "The ground state's moments on neptunium are the spins alone, without the orbital moments that spin–orbit coupling brings. The real moments on neptunium, and their order, may be quite different, or they may vanish.", "With spin–orbit coupling a gap in r²SCAN+U is usually too narrow, so it needn't be nearer the real one than the gap without.", "r²SCAN+U can choose the wrong magnetic order, or give one to a crystal that really has none."], "caution": "The crystal's structure or ground state is in some doubt; see the notes after the results.", "values": {"sites": {"Np": {"isomer_shift_mm_per_s": -59, "quadrupole_coupling_mm_per_s": null}}}, "structure": {"cell": {"a": 8.621}, "sites": [["Rb", "8c", 0.25, 0.25, 0.25], ["Ca", "2a", 0, 0, 0], ["Np", "6b", 0, 0.5, 0.5], ["O", "12d", 0.25, 0, 0.5], ["O", "12e", 0.2763, 0, 0]], "relaxed_in": "r²SCAN+U (U = 1 eV on Np)", "starting_structure": "a calculated one from the Alexandria database"}, "ground_state": {"method": "r²SCAN+U", "program": "dft", "energy_above_hull_meV_per_atom": 0, "magnetic_order": "antiferromagnetic"}, "notes_on_the_results": {"notes": ["At Np the calculation gives a quadrupole coupling eQVzz of +74.99 mm/s, from Vzz = +38.3 along ⟨100⟩ (towards a neighbouring O) and η = 0, with Vzz in 10²¹ V/m².", "No quadrupole coupling is given as a value, since the f shell may be partly filled, and this calculation can't be relied on for which of its orbitals are filled.", "No hyperfine field is given, since at Np it usually comes mostly from the 5f electrons' orbital moment, which needs spin–orbit coupling.", "The remaining notes are on the crystal's structure and ground state.", "The electrons with a U may settle in several states, and this is the lowest that a search found in this cell.", "The ground state's band edges weren't searched for again with spin–orbit coupling, so its gap with that may be too wide."]}, "run_times": {"this_property": ["r²SCAN single point (40 atoms, 3×3×3 k-mesh, spin-polarised): 2.0 min on 4 vCPUs (Intel Xeon).", "r²SCAN single point (40 atoms, 54 k-points, spin-polarised): 30 s on 16 vCPUs (AMD EPYC).", "r²SCAN single point with electric field gradients (40 atoms, 54 k-points, spin-polarised, 800 eV cutoff): 36 s on 16 vCPUs (AMD EPYC).", "Together these used 26 vCPU-minutes."]}}